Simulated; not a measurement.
{"material": "A free film of anatase (I4₁/amd) TiO2 with (100) faces, 8 layers of cations thick, in a 2×1 cell, at its crystal's own lattice, with 4 × (O replaced by 2 F) on each face of the cell", "series": ["A free film of anatase (I4₁/amd) TiO2 with (100) faces, 8 layers of cations thick, in a 2×1 cell, at its crystal's own lattice, with both faces ended alike. What changes is the ending.", "A free film of anatase (I4₁/amd) TiO2 with (100) faces, 8 layers of cations thick, in a 2×1 cell, at its crystal's own lattice, with n × (O replaced by 2 F) on each face of the cell. What changes is the number n."], "method": "Plane-wave PAW DFT in VASP 6.6.1, with static nuclei and a 600 eV cutoff, on a neutral periodic film of Ti32O56F16 with 14 Å of vacuum and a dipole correction. It was cut from the crystal's r²SCAN+rVV10 structure (indexed on a cell of 3.775, 3.775 and 9.530 Å at 90.0°, 90.0° and 90.0°), with a face of 7.549 × 9.530 Å at 90.0°. Energies are on a 2×1 k-mesh that is shifted off Γ. Levels are on a 2×2 one with Γ, which can miss a band's edge, and so are HSE06's energies, as differences from r²SCAN+rVV10's. One-shot HSE06 is HSE06's energy and levels on r²SCAN+rVV10's orbitals, without self-consistency. There is no vibrational energy, substrate or electrode. The learned potential PET-MAD, with an electrostatic term of ours, relaxed 1060 arrangements of a face on 2 cuts of the crystal, with the inside held, and then 64 whole films. With its steps, r²SCAN+rVV10 relaxed 5 structures, and this is the lowest that keeps the phase. The others ended +0.36, +0.72, +0.88 and +0.92 eV from it. No larger cell was searched, and no other phase unless the film fell into it. Its cations were cut only as they can be in the face's smallest cell. Every atom was free, with no symmetry. The other functionals' values are single points on that structure and on its crystal's. By our own marks, a film keeps its phase if at most a twentieth of its middle layers' bonds break, as few are new, and as vectors they lie within 0.35 Å of the crystal's on average. A bond that moves by over 1.2 Å counts as broken.", "known_errors": ["We have no measured energy for this sort of ending.", "The crystals' ionisation energies in HSE06, one-shot or self-consistent, against 9 from photoemission on oxides and GaN: 7% off on average (our mark is 10%), and 3 are too large in size; the changes between them are 71% off (mark 50%), and 24 of 27 go the right way. This missed our marks.", "A search with twice the effort, from another seed, found a lower form, by over 0.02 J/m², in 3 of 34 films with an ending or moved ions that keep their phase. The largest gain was 0.09 J/m², or 8% of their mean surface energy.", "The records give the forms so found, but a film with no such start may have missed as much.", "In PBEsol, Quantum ESPRESSO's energies for each area differ from VASP's by 1.1% on average, in 82 of our bare films.", "On average over the 83 of our bare TiO2 films that had both, one-shot HSE06 differs from self-consistent HSE06 by 1.2% in the energy for each area, -0.04 eV (-0.4%) in the ionisation energy and +0.40 eV (+10.1%) in the gap.", "All these functionals put the anatase, brookite and α-PbO₂-type crystals under rutile, but calorimetry has the first two 27 and 7 meV per cation over it (Ranade et al., 2002), so comparisons of TiO2's phases are biased against rutile."], "thickness_at_the_crystal's_density_nm": 1.51, "r²SCAN+rVV10_phase": "Of the 120 bonds that its middle has as cut, it has broken 0, and it has made 0 new. As vectors they lie 0.05 Å from the crystal's. The coordination there is 5.9. So it keeps its phase.", "energies": {"about": "The film's energy over that of its crystal and the gases, for the area of its two faces, so it's their mean. The cell takes up 16 HF and gives off 8 H2O, as free molecules at 0 K.", "surface_energy_J_per_m2": {"r²SCAN+rVV10": -0.489, "r²SCAN": -0.621, "PBEsol": -0.548, "LDA": -0.544, "one-shot HSE06": -0.564}, "the_compound's_usual_phase": "rutile (P4₂/mnm)", "the_film's_energy_over_that_phase's_crystal_and_the_gases_meV_per_cation": {"r²SCAN+rVV10": -141.5, "r²SCAN": -216.7, "PBEsol": -217.2, "LDA": -188.4, "one-shot HSE06": -248.9}, "its_own_crystal's_part_of_that_meV_per_cation": {"r²SCAN+rVV10": -4.3, "r²SCAN": -42.5, "PBEsol": -63.4, "LDA": -35.8, "one-shot HSE06": -90.5}, "coverage": "5.56 × (O replaced by 2 F) per nm²", "energy_of_the_change_from_the_bare_film_eV": {"for": "each (O replaced by 2 F)", "r²SCAN+rVV10": -1.636, "r²SCAN": -1.576, "PBEsol": -1.393, "LDA": -1.628, "one-shot HSE06": -1.406, "methods_agree_on_the_sign": "yes"}}, "r²SCAN+rVV10_stress": {"about": "The film's stress beyond its crystal's, as the mean of its two faces. It's positive where a face would shrink, and x is along the cell's first axis.", "surface_stress_N_per_m": {"xx": 0.21, "yy": 0.35, "xy": 0.0}}, "levels_eV": {"the_top's_vacuum_over_the_bottom's": {"r²SCAN+rVV10": 0.0, "r²SCAN": 0.0, "PBEsol": 0.0, "LDA": 0.0}, "about_the_edges": "Against the vacuum beside each face. The film's own edges are its last filled and first empty levels, wherever in the film they lie. The crystal's edges are those of the bulk, placed by the mean potential at the middle layers' cations, so they leave out surface states and confinement.", "the_film's_own_edges": {"r²SCAN+rVV10": {"top": {"ionisation_energy": 9.7, "electron_affinity": 6.97}, "bottom": {"ionisation_energy": 9.7, "electron_affinity": 6.97}, "gap": 2.73}, "one-shot HSE06": {"top": {"ionisation_energy": 10.4, "electron_affinity": 6.15}, "bottom": {"ionisation_energy": 10.4, "electron_affinity": 6.15}, "gap": 4.25}}, "the_crystal's_edges": {"r²SCAN+rVV10": {"top": {"ionisation_energy": 9.7, "electron_affinity": 7.15}, "bottom": {"ionisation_energy": 9.7, "electron_affinity": 7.15}, "gap": 2.55}, "one-shot HSE06": {"top": {"ionisation_energy": 10.4, "electron_affinity": 6.34}, "bottom": {"ionisation_energy": 10.4, "electron_affinity": 6.34}, "gap": 4.06}}, "change_in_the_crystal's_ionisation_energy_from_the_bare_film_as_the_faces'_mean": {"r²SCAN+rVV10": 2.29, "one-shot HSE06": 2.3, "methods_agree_on_the_sign": "yes"}}, "r²SCAN+rVV10_structure": {"about": "Coordinations are Hoppe's effective ones, with their weighted bond lengths. An anion's charge is Bader's, with its hydrogens'. A face's anions are those down to 1.2 Å under its outer layer of cations.", "space_group_within_0.05_A": "Pmna", "its_cut_leaves_two_like_faces": true, "the_crystal": {"coordination": 6.0, "bond_A": 1.945, "bader_charge_e": 2.36, "anions": ["8 O on 3 cations at 1.95 Å, -1.18 e"]}, "layers_of_cations_from_the_top": {"coordination": [5.5, 5.9, 5.9, 6.0, 6.0, 5.9, 5.9, 5.5], "bond_A": [1.904, 1.935, 1.945, 1.944, 1.944, 1.945, 1.935, 1.904], "bader_charge_e": [2.41, 2.37, 2.36, 2.36, 2.36, 2.36, 2.37, 2.41]}, "spacings_between_them_A": [2.053, 1.777, 1.978, 1.807, 1.978, 1.777, 2.053], "their_changes_from_the_crystal's_percent": [8.8, -5.8, 4.8, -4.3, 4.8, -5.8, 8.8], "each_face's_anions_and_any_foreign_ones_inside": {"top": ["4 F on 1 cation at 1.74 Å, -0.56 e", "4 F on 2 cations at 1.98 Å, -0.70 e", "4 O on 3 cations at 1.94 Å, -1.16 e"], "bottom": ["4 F on 1 cation at 1.74 Å, -0.56 e", "4 F on 2 cations at 1.98 Å, -0.70 e", "4 O on 3 cations at 1.94 Å, -1.16 e"]}, "cell_A": [[7.549, 0.0, 0.0], [0.0, 9.53, 0.0], [0.0, 0.0, 30.9]], "fractional_positions": {"F": "0.4998 0.7708 0.7732; 0.9998 0.7707 0.7732; 0.2498 0.4782 0.7731; 0.7498 0.4782 0.7731; 0.4998 0.9559 0.7130; 0.9998 0.9559 0.7130; 0.2498 0.2931 0.7130; 0.7498 0.2931 0.7130; 0.2491 0.4560 0.2870; 0.7491 0.4560 0.2870; 0.4991 0.7932 0.2869; 0.9991 0.7932 0.2869; 0.2488 0.2710 0.2268; 0.7488 0.2710 0.2268; 0.9988 0.9784 0.2268; 0.4988 0.9784 0.2268", "Ti": "0.4998 0.7467 0.7172; 0.9998 0.7467 0.7172; 0.2498 0.5024 0.7172; 0.7498 0.5024 0.7172; 0.9997 0.9990 0.6508; 0.4997 0.9990 0.6508; 0.2498 0.2500 0.6507; 0.7498 0.2500 0.6507; 0.2496 0.4999 0.5932; 0.7496 0.4999 0.5932; 0.9997 0.7493 0.5932; 0.4997 0.7493 0.5932; 0.2496 0.2496 0.5292; 0.7496 0.2496 0.5292; 0.4995 0.9996 0.5292; 0.9995 0.9996 0.5292; 0.2495 0.4996 0.4708; 0.7495 0.4996 0.4708; 0.4995 0.7496 0.4707; 0.9995 0.7496 0.4707; 0.2493 0.2493 0.4068; 0.7493 0.2493 0.4068; 0.4993 0.0000 0.4067; 0.9993 0.0000 0.4067; 0.2493 0.4991 0.3493; 0.7493 0.4991 0.3492; 0.4993 0.7501 0.3492; 0.9993 0.7501 0.3492; 0.4990 0.0025 0.2828; 0.9990 0.0025 0.2828; 0.2490 0.2468 0.2828; 0.7490 0.2468 0.2828", "O": "0.7498 0.7073 0.7126; 0.2498 0.7073 0.7126; 0.4998 0.5418 0.7126; 0.9998 0.5418 0.7126; 0.2497 0.0407 0.6533; 0.7497 0.0407 0.6533; 0.9997 0.2083 0.6533; 0.4997 0.2083 0.6533; 0.2497 0.4541 0.6526; 0.7497 0.4541 0.6526; 0.9997 0.7949 0.6526; 0.4997 0.7949 0.6526; 0.9996 0.5420 0.5921; 0.4996 0.5420 0.5921; 0.7496 0.7072 0.5920; 0.2496 0.7072 0.5920; 0.7497 0.2890 0.5915; 0.2497 0.2890 0.5915; 0.9996 0.9602 0.5915; 0.4996 0.9602 0.5915; 0.7495 0.4568 0.5309; 0.2495 0.4568 0.5309; 0.4995 0.7925 0.5309; 0.9995 0.7925 0.5309; 0.2496 0.0415 0.5300; 0.7496 0.0415 0.5300; 0.4996 0.2078 0.5300; 0.9996 0.2078 0.5300; 0.4995 0.5415 0.4700; 0.9995 0.5415 0.4700; 0.2495 0.7078 0.4700; 0.7495 0.7078 0.4700; 0.2494 0.2925 0.4691; 0.7494 0.2925 0.4691; 0.4994 0.9568 0.4691; 0.9994 0.9568 0.4691; 0.7493 0.4602 0.4085; 0.2493 0.4602 0.4085; 0.4994 0.7890 0.4085; 0.9994 0.7890 0.4085; 0.9993 0.2073 0.4080; 0.4993 0.2073 0.4080; 0.2493 0.0420 0.4079; 0.7493 0.0420 0.4079; 0.2491 0.2950 0.3474; 0.7491 0.2950 0.3474; 0.4991 0.9542 0.3474; 0.9991 0.9542 0.3474; 0.9992 0.5408 0.3467; 0.4992 0.5408 0.3467; 0.2492 0.7084 0.3467; 0.7492 0.7084 0.3467; 0.7490 0.0419 0.2874; 0.9990 0.2074 0.2874; 0.2490 0.0419 0.2874; 0.4990 0.2074 0.2874"}}, "run_times": ["a crystal's r²SCAN+rVV10 relaxation in VASP, with steps from PET-MAD, 2 runs (6 atoms): 218 to 370 s each on 8 vCPUs (AMD EPYC, Intel Xeon).", "a search of the faces with the learned potential PET-MAD, 6 runs (48 to 104 atoms): 170 to 632 s each on 16 vCPUs (AMD EPYC, Intel Xeon).", "a film's r²SCAN+rVV10 relaxation in VASP, with steps from PET-MAD (48 atoms): 878 s on 16 vCPUs (AMD EPYC).", "a film's r²SCAN+rVV10 relaxation in VASP, with steps from PET-MAD, 6 runs (104 atoms): 1,623 to 9,344 s each on 32 vCPUs (AMD EPYC).", "relaxations with the learned potential PET-MAD, 2 runs (104 atoms): 32 to 39 s each on 8 vCPUs (AMD EPYC, Intel Xeon).", "a film's single points in VASP, in r²SCAN+rVV10, r²SCAN, PBEsol and the LDA, with Bader's charges by critic2 (104 atoms): 4,425 s on 32 vCPUs (AMD EPYC).", "a film's one-shot HSE06 single point in VASP, after one in r²SCAN+rVV10 (104 atoms): 3,317 s on 32 vCPUs (AMD EPYC).", "a crystal's single points in VASP, in r²SCAN+rVV10, r²SCAN, PBEsol and the LDA, with Bader's charges by critic2, 4 runs (6 to 12 atoms): 139 to 361 s each on 8 vCPUs (AMD EPYC).", "a crystal's one-shot HSE06 single point in VASP, after one in r²SCAN+rVV10 (12 atoms): 344 s on 16 vCPUs (AMD EPYC).", "a crystal's one-shot HSE06 single point in VASP, after one in r²SCAN+rVV10, 3 runs (6 atoms): 133 to 351 s each on 8 vCPUs (AMD EPYC).", "a film's single points in VASP, in r²SCAN+rVV10, r²SCAN, PBEsol and the LDA, with Bader's charges by critic2 (48 atoms): 1,056 s on 16 vCPUs (AMD EPYC).", "a film's one-shot HSE06 single point in VASP, after one in r²SCAN+rVV10 (48 atoms): 1,343 s on 16 vCPUs (Intel Xeon).", "a molecule's r²SCAN+rVV10 relaxation in VASP, and its single points in the other functionals, 2 runs (2 to 3 atoms): 457 to 496 s each on 16 vCPUs (AMD EPYC)."]}